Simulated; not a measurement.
{"formula": "ZrMo2O8", "space_group": "C2/m", "property": "point defect", "of": {"defect": "Zr on Mo's site"}, "method": {"name": "r²SCAN+rVV10 supercell at one k-point, searched from several starting structures in PBEsol, relaxed in VASP, given its energies by single points in our DFT code, corrected for its size, and set against HSE06's band edges, with VASP's changes of energy in a larger supercell of 132 atoms", "program": "VASP 6.6.1 for the supercells' structures, with our DFT code for their energies, our DFT code for the band edges and the permittivity, and pydefect 0.10.1 for the correction", "known_error": "This sort of defect wasn't checked systematically, but donors' levels deeper than 0.1 eV were 0.4 eV from measured ones on average, and anion vacancies' 0.6 eV; formation energies were 0.5 eV off for Schottky and Frenkel pairs, nearly all in halides, and a like calculation of neutral oxygen vacancies was 0.8 eV off; those tests had no larger supercell. All those tests but the oxygen vacancies' had VASP's energies for the supercells, and not our DFT code's. The cells weren't relaxed again in our DFT code, which would usually change the energies only slightly."}, "notes": ["Charges from +4 to −2 were calculated, in a supercell of 66 atoms whose images lie 9.7 Å apart. There, at one mean-value k-point, away from Γ, VASP relaxed 38 defect structures with PBEsol, and then, with r²SCAN+rVV10, the best at each charge that the defect held. A relaxation stops, often at its first step in the second functional, once it is predicted to gain under 4 meV more in the first or 8 meV in the second, and that gain is counted. One that runs out of steps may have up to 50 meV left. The size correction (after Kumagai and Oba) uses a static permittivity of 10 to 24 by axis.", "The remaining notes are on the crystal's structure and ground state.", "In a wide-gap oxide of Ti, V, Nb, Ta, Mo or W, the gap in r²SCAN+rVV10 is typically 0 to 15% below the measured edge of absorption, by our tests."], "caution": "Some of these results are doubtful; see the notes after them.", "structure": {"cell": {"a": 9.713, "b": 6.024, "c": 5.383, "beta": 94.35}, "sites": [["Zr", "2a", 0, 0, 0], ["Mo", "4i", 0.3452, 0, 0.3172], ["O", "4i", 0.1612, 0, 0.284], ["O", "4i", 0.3882, 0, 0.6325], ["O", "8j", 0.107, 0.2446, 0.8243]], "relaxed_in": "r²SCAN+rVV10", "starting_structure": "a calculated one from the Materials Project"}, "values": {"host_band_gap_eV": 4.29, "stable_charges": null, "transition_levels": [{"charges": "+4/+3", "above_valence_band_eV": 1.4, "below_conduction_band_eV": 2.89}, {"charges": "+3/+2", "above_valence_band_eV": 1.47, "below_conduction_band_eV": 2.82}, {"charges": "+2/+1", "above_valence_band_eV": 1.7, "below_conduction_band_eV": 2.59}, {"charges": "+1/0", "above_valence_band_eV": null, "below_conduction_band_eV": null}, {"charges": "0/-2", "above_valence_band_eV": null, "below_conduction_band_eV": null}], "formation_energy_with_fermi_level_at_valence_band_top_eV": {"+4": -1.92, "+3": -0.52, "+2": 0.95, "+1": 2.65, "0": null, "-1": 6.36, "-2": 8.09}, "formation_energy_with_fermi_level_in_mid_gap_eV": null, "growth_for_these_energies": {"favours_the_defect": "most", "chemical_potentials_from_elements_at_0_K_eV": {"Zr": -9.21, "Mo": -5.08}, "in_equilibrium_with": ["the phases into which the crystal would decompose, in its place", "O₂ gas at 1000 K and 1 bar", "solid ZrO₂ from the Materials Project"]}, "opposite_growth": {"chemical_potentials_from_elements_at_0_K_eV": {"Zr": -8.08, "Mo": -3.4}, "in_equilibrium_with": ["the phases into which the crystal would decompose, in its place", "solid ZrO₂ from the Materials Project", "solid Mo₈O₂₃ from the Materials Project"], "adds_to_formation_energy_eV": 0.56}, "unpaired_electrons": {"+4": 2, "+3": 1, "+2": 0, "+1": 1, "0": 0, "-2": 0}}, "ground_state": {"method": "r²SCAN+rVV10", "program": "our DFT code", "energy_above_hull_meV_per_atom": 26, "magnetic_order": "none"}, "notes_on_the_results": {"notes": ["Aligned by the mean electrostatic potential, HSE06's valence-band top lies 0.64 eV below r²SCAN+rVV10's, and its conduction-band bottom 0.34 eV above r²SCAN+rVV10's, whose gap is 3.30 eV with the supercell's settings. Unless it is said below, a deep level stays put while those edges move, so its depth changes by that edge's shift.", "The formation energies and levels are from single points in our DFT code with r²SCAN+rVV10, at the same k-point, on the structures that VASP relaxed: the perfect cell's and the defect's at charges of +4, +3, +2, +1, 0, −1 and −2. The elements' energies are our DFT code's too, as the chemical potentials are. The structures, the spins, the orbitals that decide which states count, the changes in the larger supercell and the relaxation that follows a capture are VASP's. So are r²SCAN's own gap and band edges above.", "With r²SCAN+rVV10, VASP also relaxed the states that are stable or nearly so in a larger supercell, of 132 atoms whose images lie 12.3 Å apart, and corrected them likewise. That changed their energies by +0.22 eV at +4, +0.16 eV at +3, +0.08 eV at +2, +0.01 eV at +1, −0.02 eV at 0, −0.02 eV at −1 and +0.12 eV at −2. The results include those changes, while the structures, the relaxation that follows a capture and any other state's energy are the first cell's. Counting from the valence-band top, the first cell alone gave (+4/+3) at 1.46 eV; (+3/+2) at 1.55 eV; (+2/+1) at 1.77 eV; (+1/−2) at 1.78 eV. Not all of that is settled. A still larger cell might move the formation energy by up to as much again, either way.", "At a charge of −2, it has 4 O at 1.97 Å, where Mo had 4 O at 1.72 to 1.79 Å. At a charge of +1, with one unpaired electron and 89% of the atoms' spin on two O, it has 5 O at 1.88 to 2.21 Å, where Mo had 4 O at 1.72 to 1.79 Å, and lies 0.4 Å off the site, and one O atom has moved 1.9 Å off its site. At a charge of +2, it has 6 O at 1.90 to 2.31 Å, where Mo had 4 O at 1.72 to 1.79 Å, and lies 1.6 Å off the site, and one O atom has moved 1.9 Å off its site. At a charge of +3, with one unpaired electron and 91% of the atoms' spin on three O, it has 5 O at 1.88 to 2.28 Å, where Mo had 4 O at 1.72 to 1.79 Å (of which 2 O are now 2.33 to 2.84 Å away), and lies 1.7 Å off the site, and one O atom has moved 2.7 Å off its site. At a charge of +4, with two unpaired electrons and 96% of the atoms' spin on two O, it has 5 O at 1.90 to 2.23 Å, where Mo had 4 O at 1.72 to 1.79 Å (of which 2 O are now 2.84 to 3.18 Å away), and lies 1.8 Å off the site, and one O atom has moved 1.3 Å off its site.", "These energies put the crystal 20 meV per atom above its competing phases of other formulas, which is within the functional's error, so it is taken as level with them, which narrows the chemical potentials' range or fixes them.", "The following capture's numbers are only for information, and aren't settled, since the energy of one of its two charges isn't. At a charge of +1 the defect can capture an electron from the conduction-band bottom, which frees 2.35 eV. The atoms then move, by 5.0 amu^½ Å in mass-weighted distance, and give 1.42 eV to phonons, so the emission peaks at 0.93 eV. Of that relaxation, 0.32 eV is the correction for the cell's size, mostly for the ions' polarisation beyond it. The motion and its forces are only those within the cell. By the forces that set off that motion, the phonons' mean energy is 74 meV, and so the Huang–Rhys factor is 19. That makes the band 0.76 eV wide at half its height in the cold, and 0.81 eV at 300 K. The two states' parabolas cross 0.15 eV up, which is the classical barrier to capture without light. Any error in HSE06's gap passes into these energies. This capture is at the level (+1/0), 1.94 eV above the valence-band top and 2.35 eV below the conduction-band bottom. That isn't among the levels above, since the state at a charge of 0 misses being stable by 0.12 eV where it comes nearest. In that state, it has 5 O at 1.91 to 2.15 Å, where Mo had 4 O at 1.72 to 1.79 Å, and lies 0.4 Å off the site, and one O atom has moved 1.6 Å off its site. Stiff modes rule the phonons' mean energy, and far softer ones the atoms' motion, so that Huang–Rhys factor can't be trusted. The electron is taken from its band's edge, though by this method it first traps itself in this crystal, by 0.34 eV, which would lower the zero-phonon line by as much. In our tests in GaN, this method's emission peaks were 0.15 to 0.9 eV too low.", "At a charge of +4 and 0 at least one starting structure didn't settle, or rearranged the whole cell, and is left out. Where Zr has a partly filled d or f shell, its levels are less sure, since r²SCAN misplaces such a shell.", "The closed shell at a charge of 0 came out unstable beside a stable open one, from whose structure it wasn't started. So a lower form or spin of it may have been missed, and its energy and levels aren't settled. That charge may be the lowest in mid-gap, so the energy there isn't settled.", "These numbers aren't settled, and are only for information. The charges that came out stable are +4, +3, +2, +1 and −2. With the Fermi level at the valence-band top, the formation energy came out at 4.59 eV at a charge of 0. Counted from the valence-band top, the runs put the level (+1/−2) at 1.81 eV. In mid-gap the formation energy came out at 3.80 eV.", "O₂ is taken as no richer than at 1000 K and 1 bar, and all else is at 0 K. With the Fermi level less than 0.48 eV above the valence-band top, or less than 0.24 eV below the conduction-band bottom, its energy is below zero, so it would form until it had pushed the Fermi level back.", "The charges +3 and +2 are stable by 0.11 eV at most, which is within this method's error, so they may not all be stable. Each charge's spin was chosen in PBEsol, at a k-point that splits degenerate levels, so a higher one may be the true one. This Zr has no valence electron left to give once the defect's charge is −2, so at +2 the further holes are on the host's atoms, some of which may have formed a new bond. Only the nearest neighbours are listed, so longer bonds may be left out. In such a compound of Mo, HSE06's gap may be too wide as well as too narrow, and the levels' depths err with it. The edges' error also passes into the formation energies of charged states, and of those with a shallow or localised carrier.", "The remaining notes are on the crystal's structure and ground state.", "The crystal's relaxation moved far from the starting structure.", "The crystal lies 26 meV per atom above another structure of this formula, a measured one (COD 1540280) in space group C2/c."]}, "run_times": {"this_property": ["Our DFT code, r²SCAN single point, 2 runs (11 atoms): 8 s (72 k-points) and 14 s (240 k-points) on 4 vCPUs (AMD EPYC).", "Our DFT code, r²SCAN single point with band energies (11 atoms, 72 k-points, bands at 123 k-points): 7 s on 16 vCPUs (AMD EPYC).", "Our DFT code, r²SCAN single point with band energies, 2 runs (11 atoms): 8 s (135 k-points, bands at 4 k-points) and 9 s (72 k-points, bands at 19 k-points) on 4 vCPUs (AMD EPYC).", "Our DFT code, HSE06 single point with band energies (11 atoms, 36 k-points, bands at 5 k-points): 49 s on 16 vCPUs (AMD EPYC).", "Our DFT code, r²SCAN DFPT Γ-point phonons, permittivity and Born charges with their ground state (11 atoms, 72 k-points, further k-points of its own for the field's response): 19 s on 16 vCPUs (AMD EPYC).", "pydefect, finite-size charge corrections, 42 runs: 2 to 3 s each on 4 vCPUs, summing to 1.7 min.", "Our DFT code, r²SCAN+rVV10 single point, 8 runs (66 atoms, 1 k-point): from 18 s (charged cell) to 29 s (spin-polarised, charged cell) on 4 vCPUs (Intel Xeon), summing to 3.1 min.", "Our DFT code, r²SCAN+rVV10 single point with band energies (11 atoms, 135 k-points, bands at 4 k-points): 9 s on 4 vCPUs (Intel Xeon).", "Its runs, timed or not, include those on the perfect crystal, and any on an element, but not those behind its hull of competing phases."]}}